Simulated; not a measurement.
{"formula": "Sc3MgZn8", "space_group": "P3m1", "property": "optical response and colour of a metal", "method": {"name": "r²SCAN", "program": "dft", "known_error": "In our tests on 21 metals, its reflectance near 633 nm missed the measured one by 4 percentage points in the median, but by 19 to 28 in copper, TiN and AuAl₂, and in an earlier test by 38 in VN."}, "notes": ["The spectrum is that of independent particles, without local fields or spin–orbit coupling. The free electrons' damping isn't calculated, but taken as 0.1 eV. The transitions between bands are smeared by 0.1 eV, and their lifetimes, which would smooth peaks and dips, are left out.", "A reflectance is a flat surface's at normal incidence, and the colour is that of its mirror reflection in daylight. They and ε are means over polarisations. The film is free-standing and has that mean ε, and the sunlight is AM1.5G. The sphere is far smaller than the wavelength, and a value for a range is a mean over photon energy.", "The lowest plasmon is taken as the first energy at which ε₁ rises through zero with an ε₂ under 2, or under 5 if that zero is sharp. The strongest peak of energy loss can lie far higher. Over 8 eV ε₁ often grazes zero, so the plasmon can be many eV wide, and another zero could have counted. Its energy hasn't been tested against measurement."], "structure": {"cell": {"a": 5.191, "c": 8.429}, "sites": [["Sc", "1a", 0, 0, 0], ["Sc", "1a", 0, 0, 0.377], ["Sc", "1b", "1/3", "2/3", 0.4971], ["Mg", "1b", "1/3", "2/3", 0.8739], ["Zn", "1c", "2/3", "1/3", 0.444], ["Zn", "1c", "2/3", "1/3", 0.9404], ["Zn", "3d", 0.4966, 0.5034, 0.1892], ["Zn", "3d", 0.8374, 0.1626, 0.6873]], "relaxed_in": "r²SCAN", "starting_structure": "a guess, made by putting other elements into another crystal's structure, and relaxing or resizing it with learned potentials"}, "values": {"unscreened_plasma_energy_of_free_electrons_eV": 3.06, "least_unscreened_plasma_energy_over_polarisations_eV": 2.44, "polarisation_of_plasmon_and_onset": "across c", "lowest_plasmon_eV": 13.03, "interband_onset_eV": null, "reflectance_percent": {"450 nm": 52, "550 nm": 61, "633 nm": 65, "650 nm": 65}, "permittivity_at_633_nm": {"ε1": -9.6, "ε2": 20}, "interband_ε2": {"0.5 eV": 103, "0.75 eV": 57, "1 eV": 45, "1.25 eV": 37, "1.5 eV": 33, "2 eV": 19, "3 eV": 10, "5 eV": 11}, "plasmonic_quality_−ε1/ε2_at_633_nm": 0.49, "colour_CIELAB": {"L*": 82, "a*": 0, "b*": 8, "C*": 8}, "sunlight_absorbed_by_an_opaque_piece_percent": 36, "daylight_through_a_10_nm_film_percent": 26, "width_of_hyperbolic_range_eV": 0.0, "absorption_of_a_small_sphere_in_water_um2_per_um3": {"400 to 700 nm": 20, "700 to 1350 nm": 4.0}, "mean_interband_ε2_from_800_to_2500_nm": 51}, "ground_state": {"method": "r²SCAN", "program": "dft", "energy_above_hull_meV_per_atom": 4, "magnetic_order": "none"}, "notes_on_the_results": {"notes": ["The free electrons' plasma energy is 3.06 eV (3.3 across c and 2.4 along c). The plasmon is given for light polarised across c, where the crystal conducts best. That polarisation's ε₁ first rises through zero at 3.40 eV, but with an ε₂ of 7.7 that is too damped to count as a plasmon. The lowest zero that is sharp, or has little loss, is the plasmon at 13.03 eV.", "Up to 8 eV, the mean ε₂ of the transitions between bands has a local peak of 13 at 4.6 eV. For light polarised across c, the ε₂ of the transitions between bands is already over 1 at 0.3 eV, the lowest energy that is looked at, so no onset is given. A clear window, in which it stays under 1 just above the plasmon, is looked for only where the plasmon lies under 5 eV.", "At 633 nm, depending on the polarisation, it reflects 66% across c and 63% along c, a contrast of 2 points by the unrounded values.", "Between 0.5 and 5 eV, a small sphere of it in water absorbs with its most prominent peak at 3.36 eV, where its cross-section for each volume is 38 μm² per μm³ and ε is −0.69 + 7.8i for the polarisation that absorbs most. By 5 eV that cross-section has risen further, to 48. The sphere's plasmon needs ε₁ near −3.5 and a small ε₂.", "From 4.11 eV to 4.56 eV, ε₁ is negative for one polarisation and positive for another, and that is the widest of several such stretches. But to count as hyperbolic it has to be larger in size than ε₂ in both, and no such range is 0.05 eV wide. Within that stretch it comes nearest at 4.32 eV, where ε is −1.5 + 12i across c and 1.1 + 12i along c."]}, "run_times": {"this_property": ["r²SCAN single point with independent-particle optics (12 atoms, 375 k-points, 146 bands, k·p interpolation between the k-points): 1.7 min on 4 vCPUs (AMD EPYC)."]}}